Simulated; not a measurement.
{"formula": "YbPd2Si", "space_group": "Pnma", "property": "magnetic ground state among collinear orders", "method": {"name": "r²SCAN", "program": "dft", "known_error": "On compounds of Ce, Yb and the actinides in our tests, it told rightly whether a magnet has a net moment or is an antiferromagnet in 29 of 41, and gave moments to 30 of 43 that have no magnetic order. Its competing phases and elements may have used any of our builds. Put on one zero, their energies agreed within 0.13 meV per atom in nine of ten, but about one magnetic run in fifty ended in another state."}, "notes": ["The moments are spins alone, and a site's is that within a sphere whose radius is about 0.4 of its atom's shortest bond.", "The values with spin–orbit coupling rest on a further run, with no atom moved and the spins started along c. All the others leave it out.", "r²SCAN binds trivalent Yb too weakly, by about 0.6 eV for each Yb atom beyond its usual error, and divalent YbCl₂ by 0.4, in our tests against measurement. It also puts Yb's filled 4f levels too high, which narrows the gap of a compound of divalent Yb or closes it."], "caution": "Some of these results are doubtful; see the notes after them.", "values": {"magnetic_order": "ferromagnetic", "kind_of_order_is_decided_in_this_method": false, "net_moment_μB_per_formula_unit": 0.36, "magnetisation_T": 0.06, "site_moments_μB": {"Yb": 0.36}, "spin_polarisation_at_fermi_level_percent": -73, "with_spin_orbit": {"sizes_of_spin_moments_μB": {"Yb": 0.24}, "net_spin_moment_μB_per_formula_unit": 0.25}, "without_it_on_the_same_k_points": {"sizes_of_spin_moments_μB": {"Yb": 0.37}, "net_spin_moment_μB_per_formula_unit": 0.38}, "list_of_orders": [{"order": "spins opposed in all of the Yb–Yb pairs at 3.77 Å and none at 3.89 Å", "energy_meV_per_magnetic_atom": -0.6}, {"order": "spins opposed in half of the Yb–Yb pairs at 3.77 Å and none at 3.89 Å", "energy_meV_per_magnetic_atom": -0.6}, {"order": "spins opposed in all of the Yb–Yb pairs at 3.77 Å and all at 3.89 Å", "energy_meV_per_magnetic_atom": -0.5}, {"order": "spins opposed in none of the Yb–Yb pairs at 3.77 Å and all at 3.89 Å", "energy_meV_per_magnetic_atom": -0.4}, {"order": "parallel spins", "energy_meV_per_magnetic_atom": 0}]}, "structure": {"cell": {"a": 7.347, "b": 6.922, "c": 5.464}, "sites": [["Yb", "4c", 0.0255, 0.25, 0.1334], ["Pd", "8d", 0.1728, 0.0529, 0.5996], ["Si", "4c", 0.3758, 0.25, 0.8655]], "relaxed_in": "r²SCAN", "starting_structure": "a measured one from the Crystallography Open Database"}, "ground_state": {"method": "r²SCAN", "program": "dft", "energy_above_hull_meV_per_atom": 0}, "notes_on_the_results": {"notes": ["By their coarse meshes of k-points, the list's energies can be several meV off.", "The polarisation is averaged over about 0.1 eV, and is negative since it favours the minority spin.", "The magnetic order is undecided, since the lowest states are too close to rank with confidence. One of them has opposed spins and no net moment, and the values are for another. DFT often gives a metal weak moments that the real one lacks, so this one's may not be real.", "This is the lowest state found from 14 collinear starts. The list's distances and energies, per Yb, are from rougher runs with fewer k-points, on the structure relaxed from parallel spins. With the full k-points, and relaxed only where that promised a gain, the best other state lies within 0.1 meV per Yb of it. The list leaves out further states, from −0.4 up.", "Spin–orbit coupling takes the ground state's density of states at the Fermi level from 1.39 to 1.71 per eV per atom. So large a change may come from a sharp peak, and is then unreliable."]}}